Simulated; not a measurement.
{"formula": "Ti5Zn2In", "space_group": "I4/mmm", "property": "magnetic ground state among collinear orders", "method": {"name": "r²SCAN", "program": "dft", "known_error": "On metals with no moment on V to Ni or in an f shell in our tests, it told rightly whether a magnet has a net moment or is an antiferromagnet in 4 of 7, gave moments to 7 of 18 that have no magnetic order, and made weak magnets' moments several times too large. Its competing phases and elements may have used any of our builds. Put on one zero, their energies agreed within 0.13 meV per atom in nine of ten, but about one magnetic run in fifty ended in another state."}, "notes": ["The moments are spins alone, and a site's is that within a sphere whose radius is about 0.4 of its atom's shortest bond.", "A label such as Ti1 counts that element's sites, in the structure's order.", "r²SCAN can give a metal moments that are too large, or that the real one lacks, and can choose the wrong order."], "caution": "Some of these results are doubtful; see the notes after them.", "structure": {"cell": {"a": 4.065, "c": 16.299}, "sites": [["Ti", "2a", 0, 0, 0], ["Ti", "8g", 0, 0.5, 0.1338], ["Zn", "4e", 0, 0, 0.2507], ["In", "2b", 0, 0, 0.5]], "relaxed_in": "r²SCAN", "starting_structure": "a calculated one from the Alexandria database"}, "values": {"magnetic_order": "antiferromagnetic", "kind_of_order_is_decided_in_this_method": false, "net_moment_μB_per_formula_unit": 0.0, "site_moments_μB": {"Ti1": [0.65, -0.65], "Ti2": [0.65, -0.65]}, "list_of_orders": [{"order": "the ground state's order (spins opposed in none of the Ti2–Ti2 pairs at 2.87 Å, all of the Ti1–Ti2 pairs at 2.98 Å, all of the Ti2–Ti2 pairs at 3.80 Å and none at 4.36 Å)", "energy_meV_per_magnetic_atom": -1.4}, {"order": "spins opposed in none of the Ti2–Ti2 pairs at 2.87 Å, all of the Ti1–Ti2 pairs at 2.98 Å, none of the Ti2–Ti2 pairs at 3.80 Å and none at 4.36 Å", "energy_meV_per_magnetic_atom": 0}, {"order": "spins opposed in none of the Ti2–Ti2 pairs at 2.87 Å, half of the Ti1–Ti2 pairs at 2.98 Å, all of the Ti2–Ti2 pairs at 3.80 Å and all at 4.36 Å", "energy_meV_per_magnetic_atom": 13.8}]}, "ground_state": {"method": "r²SCAN", "program": "dft", "energy_above_hull_meV_per_atom": 15}, "notes_on_the_results": {"notes": ["By their coarse meshes of k-points, the list's energies can be several meV off.", "The magnetic order is undecided, since the lowest states are too close to rank with confidence. One of them has a net moment of 2.4 μB per formula unit, and the values are for another. Spins are parallel out to 2.87 Å, and opposed in all of the Ti1–Ti2 pairs at 2.98 Å and in all of the Ti2–Ti2 pairs at 3.79 Å. The spins form alternating (001) layers, 2.2 to 3.8 Å apart.", "This is the lowest state found from 14 collinear starts. The list's distances and energies, per Ti, are from rougher runs with fewer k-points, on the structure relaxed from parallel spins. With the two compared states relaxed and with the full k-points, this state lies 1.6 meV per Ti below the state that parallel spins led to. Some spins of a parallel start turned over by themselves, so there is no relaxed parallel state to compare with. One of the rougher runs did end with its spins parallel (0.7 μB on only 2/5 of the Ti), at +27 on the list's scale. The list leaves out further states, from +21 up."]}}